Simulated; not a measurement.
{"fragment": "C", "formula": "C", "covered_by": "O*, 21 in the cell, or 18.9 a nm²", "face": "Mo(321)", "about": "Part of a network of reactions for the thermal atomic layer deposition of Mo on itself. The slab was cut from the crystal at rev-vdW-DF2's lattice (a = 3.149 Å), and is 8.2 Å thick, with its lowest 45% of atoms held. It has narrow (110) terraces, between close-packed steps. In rev-vdW-DF2's tests of this slab with Cl, CO and an adatom, a finer k-mesh than the energies' moved an energy of adsorption by up to 0.02 eV (0.9%), a wider cell (where the site was the same) by 0.010 eV (0.5%), and more held layers by 0.007 eV (0.4%), where the percentages are of those energies' mean size.", "method": "Plane-wave PAW DFT in our DFT code. rev-vdW-DF2 made the structures and vibrations, from starts that learned potentials proposed, and r²SCAN+rVV10, optB88-vdW and RPBE are single points on those structures. optB88-vdW is close kin to rev-vdW-DF2, so their agreement shows little. RPBE has no dispersion, so it binds large fragments too weakly, to the slab and to each other. A star marks what is adsorbed. Energies are electronic, with no zero-point energy unless they say so. PET-MAD ran with D3 dispersion. The slab is Mo66, with its lowest 30 atoms held, in a cell of 1.11 nm² by 25 Å, with a dipole correction. Its k-mesh is 2×2 shifted for structures and 3×3 for energies, which are extrapolated from a Gaussian smearing of 0.2 eV. Each energy had a search for lower electronic states. rev-vdW-DF2's also tested for a magnet, and the other methods have spin only where it found one. In a bond or a structure the slab's atoms are marked (s) and the layer's (l), and z is from the slab's highest atom under the layer alone. Atoms count as bonded within 1.22 times the sum of their covalent radii plus 0.1 Å, and hollows of different stacking aren't told apart. Wavenumbers are with the slab held still, so by the reduced mass the stretch of a bond to one of its atoms is too low, by up to about half where that atom is much the lighter. The layer is held still too, so the stretch of a heavy atom's bond to one of its light atoms can be several times too low. The layer's copies are spectators, and whatever the equation names is added to them. Every structure has that same count, which stay whole on the slab but are arranged anew, and its energy is taken against the layer alone, as its own search arranged it, which needn't be the lowest way. What is added can squeeze the spectators into the rest of a small cell, which can cost more than on a wide face at this coverage. Only a metal atom that is added, bare or in a complex, may bond to spectators, and not if one of its ligands is their like. Any other bond to one counts as another species, and so as another step. Whether such a layer would form, or last at a process's temperature, isn't tested here.", "the_layer_alone_in_rev-vdW-DF2": {"copies_by_their_bonds": {"O to 3 Mo": 8, "O to 2 Mo": 6, "O to 4 Mo": 4, "O to 6 Mo": 2, "O to 5 Mo": 1}, "copies_under_a_slab_atom": 5, "it_rebuilds_the_face": "It moves atoms of the slab by up to about 1.4 Å."}, "known_errors": ["Against 9 binding energies of H, O and small molecules on Ru, Rh and Ir, derived from measurements, the mean absolute error was 0.33 eV (29% of the mean size) in rev-vdW-DF2, 0.49 (43%) in r²SCAN+rVV10, 0.33 (29%) in optB88-vdW and 0.29 (25%) in RPBE. In rev-vdW-DF2, all of them were too strong. RPBE's error is mostly that of NH₃ and two alkanes, which it binds too weakly or not at all. In rev-vdW-DF2, 7 differences between them of over 0.2 eV (0.61 on average) were 25% off, and 100% had the right sign. So rev-vdW-DF2 missed our pass mark (0.2 eV and 25%, with differences under 50% off and 85% right in sign). Trends between faces are barely tested. No measured case had a halogen, a precursor or a large ligand, or was on Mo or a compound.", "That check is of clean faces. Among spectators only two values were checked, water's binding among O on Ru and CO's barrier to burning among O on Rh (with 0.44 of a layer, against the measured 0.5), and the mean absolute error was 0.18 eV (20% of the mean size) in rev-vdW-DF2, 0.33 (37%) in r²SCAN+rVV10, 0.18 (21%) in optB88-vdW and 0.27 (30%) in RPBE. These are too few for a pass.", "A lower arrangement may exist. A fragment that is no step's reactant has seldom had such a start.", "Of 161 random states and tops on covered faces, a search twice as long from another seed found one lower by over 0.1 eV for 29 (18%), by 1.12 eV at most, and only a higher one for 25. It found one for 1 of the 2 that had none.", "In 14 random cases with no spin in the narrower cells, VASP's r²SCAN+rVV10 gave the saddles' heights over their two ends within 0.008 eV of this program's on average (1.0% of their mean size), and 0.04 eV at worst."], "search": "The learned potential PET-MAD relaxed 124 starts, and then 128 changes to the lowest. Some were set aside, as two spectators came within bonding distance (36 starts); it bonded to a spectator (27 starts); a spectator rose out of contact with the slab (16 starts); one of the slab's atoms left its site (10 starts). Another learned potential relaxed the lowest again. DFT relaxed 5 of the proposed structures.", "reaction": "CH4(g) → C* + 2 H2(g)", "its_energy_eV": {"covered": {"rev-vdW-DF2": 0.82, "r²SCAN+rVV10": 1.17, "optB88-vdW": 0.88, "RPBE": 0.68, "range": "0.49 eV, 55% of their mean size (0.35 eV without RPBE)", "signs": "agree"}, "clean": {"rev-vdW-DF2": 0.99, "r²SCAN+rVV10": 1.09, "optB88-vdW": 1.03, "RPBE": 1.34}}, "rise_from_the_clean_face_eV": {"rev-vdW-DF2": -0.17, "r²SCAN+rVV10": 0.08, "optB88-vdW": -0.15, "RPBE": -0.66, "range": "0.74 eV, 279% of their mean size (0.25 eV without RPBE)", "signs": "differ"}, "in_rev-vdW-DF2": {"bonded": "C to 6 Mo", "bonded_on_the_clean_face": "C to 4 Mo", "bonds_to_the_slab_Å": {"C1–Mo(s)": [2.12, 2.15, 2.19, 2.23, 2.25, 2.25]}, "bader_charge_e": -1.36, "work_function_eV": {"the_layer_alone": 6.28, "with_it": 6.25}, "wavenumbers_cm-1": "489 539 619", "to_the_nearest_spectators_Å": ["C1–O(l) 2.74", "C1–O(l) 2.77", "C1–O(l) 2.82"], "structure_Å": "C1 0.00 0.00 -1.77; Mo(s) 0.82 -1.19 -3.48; Mo(s) -1.19 0.68 -3.38; Mo(s) 1.70 1.20 -2.62; Mo(s) -1.29 -1.77 -1.71; Mo(s) 1.63 -1.14 -0.78; Mo(s) -0.67 0.30 0.25; O(l) -2.21 1.61 -1.77; O(l) 1.07 2.49 -1.17; O(l) 0.11 -2.40 -0.30"}, "notes_on_the_results": {"doubts": ["C*, with the layer, moves an atom of the slab by about 1.97 Å, so it doesn't simply lie on the face as that was cut."]}, "run_times": ["a search for a fragment's layers with the learned potential PET-MAD (92 atoms): 1,956 s on 16 vCPUs (AMD EPYC).", "anneals by molecular dynamics, and relaxations with a learned potential, and not DFT (87 atoms): 154 s on one shared H100.", "relaxations with a learned potential, and not DFT, 2 runs (87 to 88 atoms): 1 to 3 s each on one shared H100.", "rev-vdW-DF2 relaxation of a slab in our DFT code, 10 runs (87 to 88 atoms): 96 to 209 s each on 16 vCPUs (AMD EPYC, Intel Xeon).", "rev-vdW-DF2 single point on a slab in our DFT code, with a search for lower electronic states, 3 runs (87 to 88 atoms): 32 to 865 s each on 16 vCPUs (AMD EPYC, Intel Xeon).", "a search for a fragment's poses with the learned potential PET-MAD (67 atoms): 55 s on 16 vCPUs (Intel Xeon).", "a search for a fragment's poses among spectators with the learned potential PET-MAD (88 atoms): 2,032 s on 16 vCPUs (Intel Xeon).", "r²SCAN+rVV10 single point on a slab in our DFT code, with a search for lower electronic states, 2 runs (87 to 88 atoms): 253 to 288 s each on 16 vCPUs (AMD EPYC, Intel Xeon).", "optB88-vdW single point on a slab in our DFT code, with a search for lower electronic states, 2 runs (87 to 88 atoms): 74 to 89 s each on 16 vCPUs (AMD EPYC, Intel Xeon).", "RPBE single point on a slab in our DFT code, with a search for lower electronic states, 2 runs (87 to 88 atoms): 58 to 75 s each on 16 vCPUs (AMD EPYC).", "rev-vdW-DF2 force constants of an adsorbate by finite differences in our DFT code (88 atoms): 95 s on 16 vCPUs (AMD EPYC)."]}